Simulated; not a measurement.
{"formula": "Cs3Rh2F9", "space_group": "P6_3/mmc", "property": "lattice thermal conductivity", "of": {"temperature_K": 600}, "method": {"name": "the phonons' Boltzmann equation with three-phonon, four-phonon and isotope scattering, and wave-like tunnelling between branches, on forces from r²SCAN", "program": "The DFT code, phono3py 4.13 and FourPhonon 1.3, with our own scripts for the force constants", "known_error": "In our tests near 300 K, some in PBEsol, crystals that were too anharmonic for this method or had imaginary modes came out at 0.3 to 4 times the measured value."}, "notes": ["The crystal is taken as perfectly ordered, and any mixing of its elements on one kind of site, as in a solid solution, would usually lower the conductivity, and greatly if their masses differ widely.", "An element's sites are numbered in the order in which the structure lists them.", "Wavevectors q are in the reciprocal axes of the conventional cell.", "The remaining notes are on the crystal's structure and ground state.", "In our tests on compounds of Rh, Ir, Pd, Pt or Au with oxygen or a halogen, the gap in r²SCAN was typically 30 to 50% narrower than HSE06's, which may itself be too wide."], "caution": "Some of these results are doubtful; see the notes after them.", "values": {"conductivity_W_per_m_K": null}, "structure": {"cell": {"a": 6.289, "c": 16.169}, "sites": [["Cs", "2b", 0, 0, 0.25], ["Cs", "4f", "1/3", "2/3", 0.0719], ["Rh", "4f", "1/3", "2/3", 0.6646], ["F", "6h", 0.525, 0.05, 0.25], ["F", "12k", 0.1885, 0.377, 0.5954]], "relaxed_in": "r²SCAN", "starting_structure": "a calculated one from the Alexandria database"}, "ground_state": {"method": "r²SCAN", "program": "dft", "energy_above_hull_meV_per_atom": 12, "magnetic_order": "none"}, "notes_on_the_results": {"notes": ["The conductivity isn't settled, since in displacements as large as thermal motion's at 600 K the cubic forces are 30.9% of the harmonic ones, and we trust force constants of the lattice at rest only up to 30%. The fitted force constants give no imaginary phonon.", "Its phonons' widths are on average 17.6% of their frequencies, counting none as over 100%, where we trust this perturbation theory only up to 8%. Without four-phonon scattering, whose calculated rates are unsure once they are so high, the mean width would be 6.2%. The solution itself came to 0.46 W/(m K), as a mean over directions. That and the figures below may be far off, and count as no values. In our tests, crystals that were too anharmonic mostly came out at 0.4 to 0.9 times their measured conductivities, but CuI at 4 times. The force constants were fitted to the forces in 46 randomly displaced supercells, with Born charges found by perturbation theory with r²SCAN.", "By direction, the solution came to 0.40 W/(m K) in the plane of a and b, and 0.57 along c.", "The heat capacity is 2.01 MJ/(m³ K). In displacements as large as classical thermal motion's, the cubic forces are 31% of the harmonic ones. The strongest bonds set that figure, which says little of a loosely held atom. Over all the modes, most of which carry little heat, the phonons' widths are on average 17.6% of their frequencies, and would be 6.2% without four-phonon scattering. Four-phonon collisions make 30% of the scattering of those that carry the heat.", "Half of the heat is carried by phonons below 21 cm⁻¹, and nine tenths below 69, in a spectrum that reaches 596 and whose widest gap runs from 451 to 549. Half is carried by free paths of over 4.8 nm, in modes that hold 0.67% of the heat capacity. Half is carried by phonons that are faster than 1.3 km/s, and half by those that live longer than 3.7 ps. These medians follow whichever modes still carry the heat, so more scattering can raise them.", "By frequency, in steps of 50 cm⁻¹ from zero, the shares of the heat are 86, 7, 0, 1, 1 and 0%, with 5% above 300. By branch, counted from the lowest at each wavevector, the first 6 carry 17, 27, 14, 5, 12 and 3%, and the other 78 together 22%.", "These are the 8 modes with the largest shares of the heat on this mesh of 243 wavevectors, each with its number of equivalent wavevectors, its frequency, speed and lifetime, and their joint share: branch 3 at q = (1/9, 0, 0), ×6, 17 cm⁻¹, 2.5 km/s, 7.1 ps, 7.4%; branch 2 at q = (1/9, 0, 1/3), ×12, 14 cm⁻¹, 1.4 km/s, 9.3 ps, 5.7%; branch 5 at q = (1/9, 0, 1/3), ×12, 22 cm⁻¹, 2.2 km/s, 3.7 ps, 5.6%; branch 2 at q = (1/9, 0, 0), ×6, 9 cm⁻¹, 1.3 km/s, 20 ps, 5.4%; branch 1 at q = (1/9, 0, 1/3), ×12, 12 cm⁻¹, 1.2 km/s, 9.9 ps, 4.6%; branch 1 at q = (1/9, 0, 0), ×6, 7 cm⁻¹, 1.0 km/s, 20 ps, 3.4%; branch 5 at q = (0, 0, 1/3), ×2, 17 cm⁻¹, 2.4 km/s, 8.6 ps, 3.3%; branch 2 at q = (1/9, 1/9, 1/3), ×12, 18 cm⁻¹, 1.4 km/s, 4.8 ps, 2.3%. The modes nearest Γ also stand for the longer waves that the mesh misses, so their shares, and those of the lowest frequencies, depend on the mesh. The four-phonon rates are sampled at random, so the lifetime and share of a mode that is scattered mostly that way can be far off.", "It would be 30% higher without four-phonon scattering, the same with one isotope of each element, and the same by relaxation times, which treat every collision as resisting the flow. Tunnelling between modes gives 58% of it, or 0.26 W/(m K), which is left out of the shares of the heat above. Our own correction for the longest sound waves, which phono3py's mesh samples poorly, gives 7% of the conductivity. In grains of 100 nm, whose walls scatter every phonon, it is 0.44 W/(m K), or 96% as much. That includes 0.26 W/(m K) of tunnelling, which was calculated again with the walls' scattering added to the modes' widths. Of the heat in those grains, tunnelling aside, half is carried below 22 cm⁻¹ and nine tenths below 80, and the lowest three branches carry 55%. With tunnelling, the conductivity within such a grain is 0.38 W/(m K) along a, 0.38 along b and 0.55 along c. Tunnelling isn't calculated again for the mean values without four-phonon scattering and with one isotope of each element, but is held at 0.26 W/(m K).", "By the fitted force constants, the lowest optical mode at Γ is 26 cm⁻¹, moving the atoms mostly perpendicular to c, with 54% of its kinetic energy on Cs (41% on Cs2 and 13% on Cs1), 24% on F (18% on F2) and 22% on Rh; and the lowest mode of the waves that double the cell, at A, is 12 cm⁻¹, moving the atoms mostly perpendicular to c, with 52% of its kinetic energy on Cs (36% on Cs2 and 16% on Cs1), 25% on Rh and 23% on F (16% on F2). Under 40 cm⁻¹ the fit can be off by tens of cm⁻¹, and can hide a weak instability. A mode can be low because its atoms are heavy, so these shares needn't show which atom is held most loosely.", "At 600 K its phonons are strongly damped. Heat then also shifts their frequencies, which is left out, and can change the value by a third or more.", "A separate calculation of its harmonic spectrum, by frozen waves, found no imaginary mode at its own wavevectors."]}, "run_times": {"this_property": ["Drawing of randomly displaced supercells: 2 s on 4 vCPUs (AMD EPYC).", "r²SCAN single point, 50 runs: from 5 s (84 atoms, 2 k-points) to 48 s (112 atoms, 2 k-points) on 16 vCPUs, summing to 13 min.", "r²SCAN DFPT permittivity and Born charges with their ground state (28 atoms, 50 k-points, further k-points of its own for the field's response): 28 s on 16 vCPUs (Intel Xeon).", "phono3py and FourPhonon, phonon Boltzmann transport with three-phonon scattering and randomly sampled four-phonon processes, after a fit of force constants to given forces (28 atoms, 243 three-phonon q-points): 3.6 min on 16 vCPUs (AMD EPYC).", "Together these used 4.6 vCPU-hours."]}}